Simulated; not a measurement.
{"formula": "HgGa4As4Se", "space_group": "R3m", "property": "point defect", "of": {"defect": "Ga vacancy", "site": ["Ga", "3a", 0, 0, 0.1949]}, "method": {"name": "r²SCAN+rVV10 supercell at one k-point, searched from several starting structures in PBEsol, corrected for its size, and set against HSE06's band edges", "program": "VASP 6.6.1, with our DFT code for the band edges and the permittivity, and pydefect 0.10.1 for the correction"}, "notes": ["Charges from +1 to −3 were calculated, in a supercell of 70 atoms whose images lie 10.7 Å apart. There, at one mean-value k-point, away from Γ, VASP relaxed 23 defect structures with PBEsol, and then, with r²SCAN+rVV10, the best at each charge that the defect held. A relaxation stops, often at its first step in the second functional, once it is predicted to gain under 4 meV more in the first or 8 meV in the second, and that gain is counted. One that runs out of steps may have up to 50 meV left. The size correction (after Kumagai and Oba) uses a static permittivity of 14.7 to 15.8 by axis. Of three sites it is on the one that is lowest at a charge of −3, by 0.06 and 0.10 eV in PBEsol. Its other charges were started only there, and on another site its levels may differ. Of the four sites that Ga has, only three were calculated.", "At a charge of −1 or above, the vacancy's holes can bond the anions around it in many ways. So further starting structures brought those anions together, or moved one towards the empty site. The most promising new structures, if any, were also relaxed in r²SCAN+rVV10, and count where it finds them clearly lower. A still lower one isn't ruled out.", "The remaining notes are on the crystal's structure and ground state.", "Without spin–orbit coupling, a narrow gap in r²SCAN+rVV10 of a compound of Sb, Te, Hg or Tl can be too wide as well as too narrow.", "With spin–orbit coupling a gap in r²SCAN+rVV10 is usually too narrow, so it needn't be nearer the real one than the gap without."], "caution": "Some of these results are doubtful; see the notes after them.", "values": {"host_band_gap_eV": 0.98, "stable_charges": null, "transition_levels": [{"charges": "+1/-1", "above_valence_band_eV": null, "below_conduction_band_eV": null}, {"charges": "-1/-2", "above_valence_band_eV": null, "below_conduction_band_eV": null}, {"charges": "-2/-3", "above_valence_band_eV": 0.55, "below_conduction_band_eV": 0.43}], "formation_energy_with_fermi_level_at_valence_band_top_eV": {"+1": 2.49, "0": 3.17, "-1": null, "-2": 3.56, "-3": 4.11}, "formation_energy_with_fermi_level_in_mid_gap_eV": null, "growth_for_these_energies": {"favours_the_defect": "most", "chemical_potentials_from_elements_at_0_K_eV": {"Ga": -0.88}, "in_equilibrium_with": ["the phases into which the crystal would decompose, in its place", "elemental As", "solid GaAs from the Materials Project"]}, "unpaired_electrons": {"+1": 0, "-1": 0, "-2": 1, "-3": 0}}, "structure": {"cell": {"a": 4.026, "c": 50.365}, "sites": [["Hg", "3a", 0, 0, 0], ["Ga", "3a", 0, 0, 0.1949], ["Ga", "3a", 0, 0, 0.3992], ["Ga", "3a", 0, 0, 0.5925], ["Ga", "3a", 0, 0, 0.7971], ["As", "3a", 0, 0, 0.0503], ["As", "3a", 0, 0, 0.2436], ["As", "3a", 0, 0, 0.4479], ["As", "3a", 0, 0, 0.8457], ["Se", "3a", 0, 0, 0.6402]], "relaxed_in": "r²SCAN+rVV10", "starting_structure": "a calculated one, made by putting other elements into a structure from the Materials Project or the Crystallography Open Database and relaxing it with the learned potential PET-OMat"}, "ground_state": {"method": "r²SCAN+rVV10", "program": "our DFT code", "energy_above_hull_meV_per_atom": 17, "magnetic_order": "none"}, "notes_on_the_results": {"notes": ["Aligned by the mean electrostatic potential, HSE06's valence-band top lies 0.18 eV below r²SCAN+rVV10's, and its conduction-band bottom 0.26 eV above r²SCAN+rVV10's, whose gap is 0.55 eV with the supercell's settings. These values leave out spin–orbit coupling, which narrows the ground state's gap by 0.11 eV. Unless it is said below, a deep level stays put while those edges move, so its depth changes by that edge's shift.", "At a charge of −2 the hole has a wide orbital made of the band's own states, so that hole's energy is counted from the valence-band top, and moves with it from r²SCAN to HSE06.", "At a charge of −3, its 4 nearest As (at first 2.46 Å away) move about 0.25 Å inwards. At a charge of −2, with one unpaired electron and 40% of the atoms' spin on two As, its 4 nearest As (at first 2.46 Å away) move about 0.25 Å inwards. At a charge of +1, one As atom nearby moves 2.3 Å, into the empty site, and then has 3 As at 2.48 to 2.55 Å.", "These energies put the crystal 17 meV per atom above its competing phases of other formulas, which is within the functional's error, so it is taken as level with them, which narrows the chemical potentials' range or fixes them.", "The following capture's numbers are only for information, and aren't settled, since a carrier has a wide orbital, which so small a cell confines. At a charge of −3 the defect can capture a hole from the valence-band top, which frees 0.55 eV. The atoms then move, by 2.1 amu^½ Å in mass-weighted distance, and give 0.11 eV to phonons, so the emission peaks at 0.44 eV. Of that relaxation, 0.03 eV is the correction for the cell's size, mostly for the ions' polarisation beyond it. The motion and its forces are only those within the cell. By the forces that set off that motion, the phonons' mean energy is 20 meV, and so the Huang–Rhys factor is 5.6. That makes the band 0.11 eV wide at half its height in the cold, and 0.18 eV at 300 K. The two states' parabolas cross 0.42 eV up, which is the classical barrier to capture without light. Any error in HSE06's gap passes into these energies.", "The closed shell at a charge of −1 came out unstable beside a stable open one, from whose structure it wasn't started. So a lower form or spin of it may have been missed, and its energy and levels aren't settled. That charge may be the lowest in mid-gap, so the energy there isn't settled. A separate search, for the crystal's neutral vacancies, which our DFT code relaxed from a learned potential's guesses, found this defect lower, with a formation energy at the valence-band top of 2.04 eV at a charge of 0, though perhaps on another site. So a stable charge or a level may be missing or wrong here.", "These numbers aren't settled, and are only for information. The charges that came out stable are +1, −2 and −3. With the Fermi level at the valence-band top, the formation energy came out at 3.35 eV at a charge of −1. Counted from the valence-band top, the runs put the level (+1/−2) at 0.36 eV. In mid-gap the formation energy came out at 2.57 eV.", "Its structure at a charge of −1 isn't described here, and may differ by bonds that are broken or made. At a charge of +1 it has in effect become As on Ga's site beside a vacancy of As. No barrier to that change was calculated, so a plain vacancy may persist, with other levels. Only the nearest neighbours are listed, so longer bonds may be left out."], "on_the_method": {"known_error": "This sort of defect wasn't checked systematically, but donors' levels deeper than 0.1 eV were 0.4 eV from measured ones on average, and anion vacancies' 0.6 eV; formation energies were 0.5 eV off for Schottky and Frenkel pairs, nearly all in halides, and a like calculation of neutral oxygen vacancies was 0.8 eV off."}}, "run_times": {"this_property": ["Our DFT code, r²SCAN single point, 2 runs (10 atoms): 11 s (49 k-points) and 15 s (196 k-points) on 4 vCPUs (AMD EPYC).", "Our DFT code, r²SCAN single point with band energies (10 atoms, 121 k-points, bands at 88 k-points): 20 s on 16 vCPUs (AMD EPYC).", "Our DFT code, r²SCAN single point with band energies (10 atoms, 121 k-points, bands at 3 k-points): 15 s on 4 vCPUs (AMD EPYC).", "Our DFT code, HSE06 single point (10 atoms, 100 k-points): 1.9 min on 16 vCPUs (AMD EPYC).", "Our DFT code, r²SCAN single point with band energies (10 atoms, 100 k-points, bands at 4 k-points): 12 s on 4 vCPUs (AMD EPYC).", "Our DFT code, r²SCAN DFPT Γ-point phonons, permittivity and Born charges with their ground state (10 atoms, 196 k-points, further k-points of its own for the field's response): 3.1 min on 16 vCPUs (AMD EPYC).", "pydefect, finite-size charge corrections, 27 runs: 2 to 3 s each on 4 vCPUs (AMD EPYC), summing to 60 s.", "Its runs, timed or not, include those on the perfect crystal, and any on an element, but not those behind its hull of competing phases."]}}